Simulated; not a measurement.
{"formula": "Y4GeAs2S", "space_group": "P2/m", "property": "relaxed structure and formation energy", "method": {"name": "r²SCAN", "program": "dft", "known_error": "On compounds other than oxides and halides in our tests, it missed measured formation enthalpies by 0.06 eV per atom and volumes by 1.6% on average. Its competing phases and elements may have used any of our builds. Put on one zero, their energies agreed within 0.13 meV per atom in nine of ten, but about one magnetic run in fifty ended in another state."}, "notes": ["A learned potential took the relaxation's first steps, and DFT finished it. No distortion of lower symmetry was looked for, except any that an order of spins or orbitals brings, so the crystal may be unstable against one.", "The hull is built from a list of measured and predicted phases of these elements, in the same method. Most of those were relaxed by a learned potential and then loosely by DFT, which in a few left the potential's cell as it was.", "In our tests the cohesive energies of 22 transition metals missed by 0.4 eV per atom on average, and a compound carries its elements' errors in proportion.", "The states at the Fermi level are averaged over about 0.1 eV.", "A label such as Y1 counts that element's sites, in the structure's order.", "The formation energy is relative to hcp Y (ferromagnetic in r²SCAN, unlike the real metal; the moments lower that metal by about 40 meV per Y atom), diamond Ge, black As (not its usual form) and orthorhombic S₈.", "Our list of phases has no other structure of this formula, so none was compared."], "values": {"formation_energy_eV_per_atom": -1.759, "energy_above_hull_meV_per_atom": 14, "cohesive_energy_eV_per_atom": 5.39, "band_gap_eV": 0.0, "states_at_fermi_level_per_eV_per_atom": 0.12, "unenhanced_sommerfeld_coefficient_mJ_per_K2_per_mol_of_atoms": 0.27, "density_g_per_cm3": 5.25, "volume_Å3_per_atom": 24.12, "magnetic_order": "none", "dimensions_of_bonding": 3, "is_polar": false, "nearest_neighbours_Å": {"Y–Ge": 2.86, "Y–As": 2.88, "Y–S": 2.88}, "neighbours": {"Y1": "1 Ge at 2.86 Å, 3 As (2 at 2.88 and 1 at 2.91 Å) and 2 S at 2.90 Å", "Y2": "1 S at 2.88 Å, 2 Ge at 2.88 Å and 3 As (1 at 2.89 and 2 at 2.90 Å) [YSAs₃, with angles of 90 and 180°]", "Ge": "6 Y (2 at 2.86 and 4 at 2.88 Å) [octahedron]", "As1": "6 Y (4 at 2.88 and 2 at 2.89 Å)", "As2": "6 Y (4 at 2.90 and 2 at 2.91 Å)", "S": "6 Y (2 at 2.88 and 4 at 2.90 Å)"}, "lowest_mixture_of_other_formulas": [{"formula": "Y6As5S", "space_group": "C2/m", "share_of_atoms": 0.6, "formation_energy_eV_per_atom": -1.928, "structure_is_from": "Alexandria"}, {"formula": "Y2GeS", "space_group": "I4_1/amd", "share_of_atoms": 0.3, "formation_energy_eV_per_atom": -1.729, "structure_is_from": "Alexandria"}, {"formula": "YGe", "space_group": "Cmcm", "share_of_atoms": 0.1, "formation_energy_eV_per_atom": -0.977, "structure_is_from": "the Materials Project"}], "energy_above_that_mixture_meV_per_atom": 14}, "structure": {"cell": {"a": 7.076, "b": 4.083, "c": 7.077, "beta": 109.31}, "sites": [["Y", "2m", 0.2503, 0, 0.7542], ["Y", "2n", 0.2483, 0.5, 0.2489], ["Ge", "1a", 0, 0, 0], ["As", "1e", 0.5, 0.5, 0], ["As", "1g", 0.5, 0, 0.5], ["S", "1f", 0, 0.5, 0.5]], "relaxed_in": "r²SCAN", "before_relaxation": {"source": "a calculated one from the Alexandria database", "space_group": "P2/m", "cell": {"a": 7.09, "b": 4.078, "c": 7.095, "beta": 109.33}, "sites": [["Y", "2m", 0.2497, 0, 0.7526], ["Y", "2n", 0.249, 0.5, 0.2504], ["Ge", "1a", 0, 0, 0], ["As", "1e", 0.5, 0.5, 0], ["As", "1g", 0.5, 0, 0.5], ["S", "1f", 0, 0.5, 0.5]]}}, "notes_on_the_results": {"notes": ["Through its 3 As and 2 S, Y1 shares edges with 8 Y, and corners with 9 Y (Y–As/S–Y 89 to 180°). Through its 3 As and 1 S, Y2 shares edges with 5 Y, and corners with 10 Y (Y–As/S–Y 89 to 180°). That count leaves out Ge.", "No lower state came from starting with parallel spins.", "Its electrons could fill whole bands, but these overlap the next by at least 1.17 eV."]}, "run_times": {"relaxation_and_ground_state": ["The learned potential PET-MAD, first guess at the structure, which DFT may not use (8 atoms): 10 s on 4 vCPUs (Intel Xeon).", "r²SCAN single point, 4 runs (8 atoms): from 12 s (168 k-points, light settings) to 22 s (168 k-points, spin-polarised, light settings) on 4 vCPUs (AMD EPYC), summing to 63 s.", "r²SCAN single point (8 atoms, 432 k-points): 10 s on 16 vCPUs (AMD EPYC).", "r²SCAN relaxation (8 atoms, 224 k-points, 5 steps): 12 s on 16 vCPUs (AMD EPYC).", "r²SCAN single point with band energies (8 atoms, 240 k-points, bands at 298 k-points): 11 s on 16 vCPUs (AMD EPYC).", "Together these used 14 vCPU-minutes."]}}